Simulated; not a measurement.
{"step": "CH3CHNH* → CH3CNH* + H*", "face": "Rh(111)", "about": "Part of a network of reactions for the thermal atomic layer deposition of Rh on itself. The slab was cut from the crystal at rev-vdW-DF2's lattice (a = 3.811 Å), and is 6.6 Å thick, with its lowest 50% of atoms held. In rev-vdW-DF2's tests of this slab with Cl, CO and an adatom, a finer k-mesh than the energies' moved an energy of adsorption by up to 0.01 eV (0.6%), a wider cell (where the site was the same) by 0.04 eV (2.1%), and more held layers by 0.06 eV (3.0%), where the percentages are of those energies' mean size. The clean slab has no moment in rev-vdW-DF2, but r²SCAN+rVV10 has a magnetic state that is 3 meV an atom lower, which isn't used.", "method": "Plane-wave PAW DFT in our DFT code. rev-vdW-DF2 made the structures and vibrations, from starts that learned potentials proposed, and r²SCAN+rVV10, optB88-vdW and RPBE are single points on those structures. optB88-vdW is close kin to rev-vdW-DF2, so their agreement shows little, and RPBE has no dispersion, so it binds large fragments too weakly. A star marks what is adsorbed. Each fragment is alone in its cell on a clean face, where a film that grows is crowded and rough. Energies are electronic, with no zero-point energy unless they say so. The slab is Rh64, with its lowest 32 atoms held, in a cell of 1.01 nm² by 25 Å, with a dipole correction. Its k-mesh is 2×2 shifted for structures and 3×3 shifted for energies, which are extrapolated from a Gaussian smearing of 0.2 eV. Each energy had a search for lower electronic states. rev-vdW-DF2's also tested for a magnet, and the other methods have spin only where it found one. Wavenumbers are with the slab held still, so by the reduced mass the stretch of a bond to one of its atoms is too low, by up to about half where that atom is much the lighter. Reactants and products are each at their lowest found, and apart, from runs that aren't among those timed here. Free molecules and solids were relaxed in rev-vdW-DF2 too, in cells and meshes of their own, and each method has one cutoff for them and the slab. Atoms count as bonded within 1.22 times the sum of their covalent radii plus 0.1 Å, and hollows of different stacking aren't told apart.", "search": "The learned potential PET-MAD began 18 scans and 40 guesses with the bonds half made, and refined the lowest, which it also tried at 24 other places. Another learned potential climbed from 32 copies of the lowest tops. DFT tried 2 of the lowest paths, and a lower one may exist. Moves between sites and conformers are taken to be faster than the step. One calculator jumped between all these structures, which is the likely cause of any warning on its trajectory's energy.", "known_errors": ["Against 15 barriers of small molecules on Ru, Rh, Ir and NiAl, derived from measurements (three are those of functionals that match molecular beams, one of them RPBE), the mean absolute error was 0.41 eV (46% of the mean size) in rev-vdW-DF2, 0.50 (55%) in r²SCAN+rVV10, 0.35 (39%) in optB88-vdW and 0.16 (18%) in RPBE. On average rev-vdW-DF2 put the 7 from the gas 0.56 eV (77%) too low, the 5 splittings on the surface 0.29 eV (31%) too low and the 3 recombinations 0.28 eV (22%) too high. In rev-vdW-DF2, 29 differences between them of over 0.2 eV (0.87 on average) were 58% off, and 86% had the right sign. So rev-vdW-DF2 missed our pass mark (0.2 eV and 25%, with differences under 50% off and 85% right in sign). RPBE met it. Trends between faces are barely tested. No measured case had a halogen, a precursor or a large ligand, or was on Mo or a silicide.", "A random 162 steps were searched again on PET-MAD alone, about three times as hard and from another seed. In rev-vdW-DF2 its top was over 0.1 eV lower (about 14% of a typical barrier) in 24, and that much higher in 11. Only 10 of the lower ones were converged saddles that lead to the products, and those were at most 0.5 eV lower.", "As a test of the program alone, VASP made r²SCAN+rVV10 single points on the same structures for 1099 steps of smaller fragments without spin. Its barriers differed from our DFT code's by a mean 0.004 eV (0.6% of their mean size), and by at most 0.03."], "outcome": "The top is a saddle that was converged on DFT's forces, with a negative curvature along its mode. DFT relaxations from its two sides gave the structures before and after it. Those could stop at 0.05 eV/Å, so either may be a shelf and no true minimum.", "top_above_the_reactants_eV": {"rev-vdW-DF2": 0.37, "r²SCAN+rVV10": 0.32, "optB88-vdW": 0.47, "RPBE": 0.43, "range": "0.15 eV, 38% of their mean size (0.15 eV without RPBE)"}, "top_above_the_free_molecule_eV": {"rev-vdW-DF2": -1.26, "r²SCAN+rVV10": -1.56, "optB88-vdW": -1.11, "RPBE": -0.09, "range": "1.47 eV, 146% of their mean size (0.45 eV without RPBE)", "signs": "agree"}, "reaction_energy_eV": {"rev-vdW-DF2": -0.37, "r²SCAN+rVV10": -0.46, "optB88-vdW": -0.28, "RPBE": -0.31, "range": "0.18 eV, 51% of their mean size (0.18 eV without RPBE)", "signs": "agree"}, "rates": {"about": "By transition-state theory, at kT/h over the highest in free energy of the top and the two sides, with no tunnelling, diffusion or count of equivalent paths. Where two fragments meet, a constant is per site, and is to be multiplied by both coverages. The adsorbate's atoms vibrate harmonically on a rigid slab, with imaginary modes and those under 50 cm⁻¹ raised to that, which understates the entropy of what is loosely bound.", "°C": [200, 300, 400], "forward": {"rev-vdW-DF2_zero_point_change_to_the_top_eV": -0.12, "rev-vdW-DF2_prefactor_over_the_top_at_300_°C_per_s": "1.1e+13", "log10_rate_constant_per_s": {"rev-vdW-DF2": [10.3, 10.9, 11.2], "r²SCAN+rVV10": [10.9, 11.3, 11.6], "optB88-vdW": [9.3, 10.0, 10.5], "RPBE": [9.8, 10.4, 10.8], "range": [1.6, 1.3, 1.1], "range_without_RPBE": [1.6, 1.3, 1.1]}}, "backward": {"rev-vdW-DF2_zero_point_change_to_the_top_eV": 0.01, "rev-vdW-DF2_prefactor_over_the_top_at_300_°C_per_s": "5.8e+12", "log10_rate_constant_per_s": {"rev-vdW-DF2": [4.7, 6.1, 7.2], "r²SCAN+rVV10": [4.3, 5.8, 6.8], "optB88-vdW": [4.7, 6.1, 7.1], "RPBE": [4.7, 6.2, 7.2], "range": [0.4, 0.4, 0.4], "range_without_RPBE": [0.4, 0.3, 0.4]}}, "from_the_gas": {"about": "Of an ideal gas that is trapped at every collision, and then either leaves or takes this step, on 15 sites a nm².", "collisions_per_site_and_s_at_10_Pa": [12000.0, 11000.0, 10000.0], "log10_chance_per_collision": {"rev-vdW-DF2": [0.0, 0.0, 0.0], "r²SCAN+rVV10": [0.0, 0.0, 0.0], "optB88-vdW": [0.0, 0.0, 0.0], "RPBE": [-3.3, -3.5, -3.6], "range": [3.3, 3.5, 3.6], "range_without_RPBE": [0.0, 0.0, 0.0]}}}, "in_rev-vdW-DF2": {"apart": {"CH3CHNH*": "C to 1 Rh; N to 2 Rh", "CH3CNH*": "C to 2 Rh; N to 2 Rh", "H*": "H to 3 Rh"}, "along_the_path": {"before": {"eV_against_the_top_on_the_structures_mesh": -0.09, "parting_C5–H6_Å": 1.1, "bonded": "C to 1 Rh; N to 2 Rh"}, "top": {"eV_against_the_top_on_the_structures_mesh": 0.0, "parting_C5–H6_Å": 1.4, "bonded": "C to 2 Rh; H to 1 Rh; N to 2 Rh"}, "after": {"eV_against_the_top_on_the_structures_mesh": -0.7, "parting_C5–H6_Å": 2.76, "bonded": "C to 2 Rh; H to 3 Rh; N to 2 Rh"}}, "at_the_top": {"bonds_to_the_slab_Å": {"C5–Rh(s)": [2.08, 2.21], "H6–Rh(s)": [1.66], "N7–Rh(s)": [2.04, 2.16]}, "own_bonds_Å": {"C1–H2": 1.1, "C1–H3": 1.1, "C1–H4": 1.1, "C1–C5": 1.51, "C5–H6": 1.4, "C5–N7": 1.37, "N7–H8": 1.03}, "bader_charge_e": -0.22, "bader_charges_e": {"C1": 0.03, "H2": 0.04, "H3": 0.03, "H4": 0.02, "C5": 0.27, "H6": 0.02, "N7": -1.02, "H8": 0.39}, "work_function_eV": {"clean": 5.43, "with_it": 4.49}, "d_band_centre_of_the_bonded_atoms_when_clean_eV": -1.77, "largest_move_of_a_slab_atom_Å": 0.13, "wavenumbers_cm-1": "494i 121 154 180 238 264 374 495 603 677 709 924 993 1018 1191 1264 1345 1410 1419 1809 2915 2990 3020 3353", "structure_Å": "C1 0.00 0.00 2.98; H2 -0.44 -0.99 2.80; H3 1.07 -0.12 3.21; H4 -0.51 0.45 3.85; C5 -0.18 0.89 1.77; H6 -1.56 1.09 1.74; N7 0.51 2.07 1.69; H8 1.14 2.32 2.45; Rh(s) -1.43 0.78 0.12; Rh(s) 1.29 0.80 0.13; Rh(s) -0.05 3.18 0.07"}}, "notes": ["No barrier was sought between the gas and its adsorbed state."], "run_times": ["a search for a fragment's poses with the learned potential PET-MAD (72 atoms): 367 s on 16 vCPUs (AMD EPYC).", "a search for a step's saddles with the learned potential PET-MAD (72 atoms): 584 s on 16 vCPUs (AMD EPYC).", "rev-vdW-DF2 search for a saddle and its ends in our DFT code, with the learned potential PET-MAD choosing the steps (72 atoms): 911 s on 16 vCPUs (AMD EPYC).", "rev-vdW-DF2 relaxation of a slab in our DFT code (64 atoms): 27 s on 16 vCPUs (AMD EPYC).", "rev-vdW-DF2 single point on a slab in our DFT code, with a search for lower electronic states, 3 runs (64 to 72 atoms): 18 to 343 s each on 16 vCPUs (AMD EPYC).", "r²SCAN+rVV10 single point on a slab in our DFT code, with a search for lower electronic states, 2 runs (64 to 72 atoms): 101 to 243 s each on 16 vCPUs (AMD EPYC).", "optB88-vdW single point on a slab in our DFT code, with a search for lower electronic states, 2 runs (64 to 72 atoms): 40 to 88 s each on 16 vCPUs (AMD EPYC).", "RPBE single point on a slab in our DFT code, with a search for lower electronic states, 2 runs (64 to 72 atoms): 29 to 55 s each on 16 vCPUs (AMD EPYC).", "searches for saddles and their ends with a learned potential, and not DFT (72 atoms): 17 s on one shared H100.", "rev-vdW-DF2 force constants of an adsorbate by finite differences in our DFT code, 2 runs (72 atoms): 442 to 553 s each on 16 vCPUs (AMD EPYC)."]}